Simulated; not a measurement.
{"material": "amorphous Sb₁₉Te₄₇Se₃₄", "family": "selector and phase-change alloys", "design": {"base": "Te", "second": "Se", "second_percent": 34, "third": "Sb", "third_percent": 19, "fourth": null, "fourth_percent": 0}, "nominal_atomic_percent": {"Sb": 19.0, "Se": 34.0, "Te": 47.0}, "method": "One cell of this glass, which learned potentials quenched from the melt and DFT then relaxed. One cell's values scatter about the glass's. The melts were cooled under a load, which was chosen to bring six trial glasses near their measured densities. So fast a quench leaves more disorder than a real glass has, and the composition may really crystallise or unmix. VASP then calculated the cells in r²SCAN+rVV10 at one k-point, without spin. A cell counts as relaxed if no force is over 0.15 eV/Å. A learned potential proposes how the ions follow a strain or a field, and directions in which it slides are pinned. That can leave one cell's modulus a fifth too high. The moduli are Voigt's averages, an upper bound. Neighbours are counted within 0.4 Å of the sum of their covalent radii but not across four-membered rings, and their means are over the atoms. The mean bond length averages each kind of bond's median. The formation energy is from the elements' crystals and molecules, whose runs had their own cutoff and k-meshes, with no correction. The electrons' responses are plain r²SCAN's. The spectrum is of independent electrons on a finer mesh, with the empty bands raised by HSE06's shift. Tauc's line is fitted where α is 100,000 to 400,000 per cm. The index is at 1550 nm, from that spectrum alone. The index leaves out the defects' absorption, below the Tauc gap or under 0.25 eV in r²SCAN. A nearly gapless cell's index can be a fifth from the others'.", "check_against_measurements": {"summary": "Against measurements on chalcogenide films and glasses, this method's mean error, and its root-mean-square error in a change, were: density 3% low and 4% (32 cases, and 1 with no value); Young's modulus 14% low and 20% (32 cases); index 7% high and 11% (18 cases); dielectric constant κ 4% high and 24% (8 cases, and 2 with no value); Tauc gap 22% low and 29% (27 cases). Over amorphous materials of all sorts, they were 1% high and 2% for 50 bond lengths, and 1% high and 13% for 53 coordination numbers. Between like materials the Tauc gap did no better than predicting no change. There were too few cases to judge dielectric constant κ. No formation energy or thermal conductivity was compared.", "properties": {"density": {"bar": "met", "least_change_taken_as_resolved": "10%"}, "Young's modulus": {"bar": "missed, with an error in a change of 20%, against a bar of 13% and 44% for predicting no change", "least_change_taken_as_resolved": "22%"}, "refractive index": {"bar": "missed, with an error in a change of 11%, against a bar of 3.5% and 22% for predicting no change", "least_change_taken_as_resolved": "13%"}, "mean bond length": {"bar": "missed, with an error in a change of 2.7% among films, against a bar of 2% and 22% for predicting no change", "least_change_taken_as_resolved": "4%"}, "mean coordination number": {"bar": "missed, with an error in a change of 13% (15% among films), against a bar of 10% and 69% for predicting no change", "least_change_taken_as_resolved": "17%"}}, "failed": {"Tauc gap, between like materials": "an error in a change of 29%, against a bar of 9% and 24% for predicting no change"}}, "atoms_in_the_cell": {"Sb": 18, "Se": 33, "Te": 46}, "density_g_per_cm3": 5.466, "youngs_modulus_gpa": 17.315, "mean_coordination": 2.33, "mean_bond_length_angstrom": 2.714, "formation_energy_ev_per_atom": -0.012, "bulk_modulus_gpa": 15.898, "shear_modulus_gpa": 6.566, "failures": [], "structure_from_the_learned_potential": {"cubic_cell_side_angstrom": 14.677, "positions_angstrom": {"Sb": [[3.27, 5.475, 1.986], [9.279, 5.781, 5.678], [1.184, 2.289, 1.464], [0.817, 7.402, 14.368], [12.903, 3.352, 6.582], [13.981, 5.899, 4.008], [13.676, 10.374, 12.49], [4.277, 0.657, 13.43], [2.39, 7.275, 5.823], [3.88, 5.101, 12.431], [13.092, 14.411, 5.872], [4.627, 0.062, 2.518], [4.736, 8.523, 14.257], [2.825, 10.424, 7.725], [7.996, 0.508, 7.015], [9.727, 3.283, 8.528], [6.931, 7.172, 2.929], [11.902, 7.057, 12.668]], "Se": [[1.013, 8.594, 7.86], [13.818, 13.291, 3.623], [5.495, 6.199, 0.373], [3.605, 9.549, 5.374], [9.753, 2.255, 6.03], [10.445, 7.127, 10.487], [2.921, 7.726, 12.526], [12.104, 10.682, 9.518], [4.5, 5.999, 4.212], [14.65, 5.174, 7.146], [6.444, 9.722, 2.235], [1.19, 0.822, 13.688], [11.002, 11.325, 5.678], [14.162, 8.001, 11.564], [0.567, 10.036, 14.576], [0.014, 1.738, 5.648], [11.42, 9.363, 13.731], [1.251, 4.243, 3.562], [12.087, 4.179, 4.229], [7.671, 1.314, 2.93], [3.82, 2.387, 1.322], [1.207, 11.25, 10.537], [6.853, 0.59, 13.954], [7.772, 7.891, 5.339], [5.003, 2.626, 11.526], [2.259, 7.871, 1.878], [9.51, 7.152, 2.154], [2.226, 5.023, 10.352], [6.929, 9.213, 9.143], [8.374, 5.483, 8.059], [7.722, 1.831, 9.27], [2.471, 0.053, 3.887], [6.188, 3.168, 6.14]], "Te": [[4.381, 8.511, 9.304], [12.103, 0.958, 9.126], [9.903, 3.524, 0.871], [8.392, 10.147, 0.595], [5.584, 12.217, 4.201], [12.908, 6.44, 1.355], [14.135, 13.824, 9.989], [8.881, 12.702, 10.419], [4.366, 6.318, 7.621], [12.865, 9.762, 2.236], [1.356, 12.111, 4.119], [6.408, 5.816, 11.234], [10.128, 1.053, 12.391], [14.572, 9.547, 4.41], [6.119, 12.786, 8.296], [7.18, 10.559, 6.979], [10.16, 13.512, 8.103], [12.91, 1.037, 12.963], [6.835, 3.587, 3.686], [10.279, 0.845, 2.645], [12.763, 3.812, 0.313], [0.359, 13.022, 7.428], [4.332, 13.87, 10.956], [3.977, 12.843, 0.445], [7.196, 11.588, 13.235], [7.052, 3.049, 13.07], [1.065, 4.171, 14.038], [9.245, 6.048, 14.526], [3.588, 3.232, 6.088], [13.009, 10.216, 6.982], [8.253, 12.689, 4.656], [9.808, 9.883, 10.264], [12.573, 6.253, 8.589], [3.483, 1.437, 8.19], [3.476, 11.366, 11.664], [12.639, 13.772, 0.369], [4.28, 13.694, 6.278], [6.881, 8.386, 12.327], [10.475, 3.791, 11.586], [10.331, 12.846, 13.742], [9.262, 12.971, 1.82], [13.117, 3.355, 10.705], [1.761, 2.553, 10.259], [10.555, 9.526, 3.859], [11.527, 7.553, 6.349], [1.121, 13.16, 0.092]]}}, "structure_relaxed_by_dft": {"cubic_cell_side_angstrom": 14.799, "positions_angstrom": {"Sb": [[3.113, 5.514, 1.923], [9.402, 5.977, 5.452], [1.145, 2.05, 2.088], [0.783, 7.556, 14.467], [13.217, 3.173, 7.039], [14.056, 5.952, 4.388], [13.646, 10.405, 12.613], [4.408, 0.496, 13.377], [2.619, 7.162, 5.616], [4.029, 4.485, 12.664], [13.062, 14.446, 5.668], [4.767, 0.298, 2.46], [4.576, 8.46, 14.292], [3.0, 10.482, 7.41], [8.151, 0.55, 6.972], [9.975, 3.396, 8.421], [6.532, 7.842, 2.788], [12.047, 7.005, 13.033]], "Se": [[1.022, 8.872, 7.754], [14.073, 13.532, 3.403], [5.537, 6.314, 0.58], [3.944, 9.377, 5.256], [10.021, 2.189, 6.066], [10.238, 7.062, 11.144], [2.807, 7.296, 12.743], [12.328, 11.005, 9.561], [4.489, 5.833, 4.13], [0.022, 5.169, 7.586], [6.539, 10.303, 1.634], [1.376, 0.169, 12.776], [11.187, 11.538, 5.644], [14.106, 8.017, 11.67], [0.728, 10.162, 14.496], [0.15, 1.396, 6.177], [11.627, 9.432, 14.043], [1.282, 4.273, 3.694], [12.392, 4.003, 4.705], [7.88, 0.999, 3.483], [3.581, 2.408, 1.232], [1.167, 11.609, 10.557], [6.766, 0.552, 14.53], [7.979, 8.132, 5.197], [5.316, 2.381, 11.561], [2.261, 8.001, 1.871], [9.015, 7.251, 2.105], [2.115, 4.613, 10.822], [6.819, 9.099, 9.002], [8.702, 5.665, 7.895], [7.941, 1.937, 9.225], [2.651, 0.248, 4.014], [6.426, 3.397, 6.056]], "Te": [[4.295, 8.598, 9.239], [11.75, 0.569, 9.468], [9.275, 3.475, 0.918], [8.659, 10.333, 0.165], [5.57, 12.407, 4.098], [12.851, 6.538, 1.874], [14.558, 13.836, 11.161], [8.775, 12.416, 10.822], [4.017, 6.106, 7.837], [13.105, 10.03, 2.201], [1.49, 12.444, 3.967], [6.251, 5.63, 11.292], [10.305, 1.25, 11.776], [0.113, 9.809, 4.287], [6.33, 12.806, 8.236], [7.363, 10.523, 6.936], [10.164, 13.54, 8.185], [12.858, 1.897, 12.825], [7.229, 3.518, 3.58], [10.401, 0.739, 2.658], [12.644, 3.991, 0.76], [14.645, 12.916, 7.412], [4.797, 13.454, 11.223], [3.833, 13.049, 0.642], [7.047, 11.624, 13.019], [7.225, 2.942, 13.515], [0.442, 3.653, 14.523], [9.115, 6.066, 14.637], [3.829, 3.405, 6.008], [13.372, 10.424, 6.898], [8.269, 12.686, 4.561], [10.069, 10.029, 10.08], [12.686, 6.324, 8.461], [3.951, 1.709, 8.314], [3.112, 11.466, 12.163], [12.775, 0.126, 0.542], [4.546, 13.885, 6.258], [6.651, 8.226, 12.321], [10.046, 4.409, 11.457], [11.261, 13.028, 14.099], [9.666, 12.892, 1.709], [12.869, 4.275, 11.114], [1.744, 2.294, 9.865], [10.804, 9.779, 3.813], [11.794, 7.665, 6.084], [1.114, 13.929, 0.333]]}}, "run_times": ["melt and quench on a learned NEP in LAMMPS, and an anneal on PET-MAD-S 1.6, 6 runs (97 to 103 atoms): 837 to 1,099 s each on 4 vCPUs (AMD EPYC).", "r²SCAN+rVV10 relaxation in VASP, 6 runs (97 to 103 atoms): 1,736 to 3,083 s each on 16 vCPUs (AMD EPYC, Intel Xeon).", "r²SCAN response to a field in VASP (97 atoms): 8,945 s on 16 vCPUs (AMD EPYC).", "r²SCAN+rVV10 elastic constants in VASP, 6 runs (97 to 103 atoms): 944 to 2,268 s each on 16 vCPUs (AMD EPYC, Intel Xeon).", "HSE06 levels in VASP, 4 runs (97 to 103 atoms): 180 to 358 s each on 16 vCPUs (AMD EPYC, Intel Xeon).", "r²SCAN optical spectrum in VASP, 4 runs (97 to 103 atoms): 546 to 1,045 s each on 16 vCPUs (AMD EPYC).", "r²SCAN response to a field in VASP, with no result, 3 runs: 119 to 192 s each on 16 vCPUs (AMD EPYC)."]}